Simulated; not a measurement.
{"material": "amorphous SiO₂/largely crystalline HfO₂ with an oxide layer of 75% Lu and 25% Sr", "family": "dipole layers between amorphous silica and largely crystalline hafnia", "design": {"dopant": "Lu", "codopant": "Sr", "share": 25}, "added_cations_1e14_per_cm2": {"Lu": 5.44, "Sr": 1.81}, "method": "Learned potentials made this structure. NEP89 quenched the two films, and PET-MAD relaxed them, and then, with every mass set to 25 u, melted the middle of the stack at 5000 K, held it at 3200 K for 4.5 ps, cooled it to 1400 K in 9 ps and then to 100 K, and relaxed it. r²SCAN at 500 eV (PAW, Γ point, dipole correction) then relaxed it for up to 12 steps, towards 0.12 eV/Å. Atoms tagged 0 stayed where the potentials put them, and those tagged 2 moved as one body. The undoped stacks' and crystalline oxides' values were calculated beforehand in the DFT code, with the same PAW files. A threshold shift is the vacuum step of a blank, which is the same stack with a layer of HfO₂, less this stack's.", "check_against_measurements": "This method missed its check: for six elements, differences between mean shifts were 0.32 V off, where 0.25 was allowed and predicting no change gives 0.44. That supports a large change's direction, and not its size. The other quantities are unchecked. No measured shift was compared for Lu. Measured with Sr alone, in other stacks: the most negative of five caps of unknown dose (Kirsch et al., Applied Physics Letters, 2008), whose shifts were 0.25 to 0.6 V in size (Sivasubramani et al., VLSI Symposium 2007).", "limits": "There is no silicon channel, gate metal or fixed charge, and the layer was put at the interface by hand. The potentials have no explicit long-range electrostatics. PET-MAD's energies favour large dipoles more than r²SCAN's do, so it probably exaggerates differences between layers. The slab's free faces can set its gap. The melt's height is fixed by an assumed volume for each oxide, which the added thickness mostly repeats.", "note": "This is one small glass. Its step scatters from glass to glass by 0.6 to 1.2 V, depending on the layer, so only the mean of many is a prediction. A state's shares are as the DFT code divides it among the atoms, and another division would give other shares.", "zero_of_the_shifts": "The blank only adds HfO₂ to HfO₂, which should shift nothing, yet its vacuum step lies 0.26 ± 0.05 V from that of the stack with no layer, for an unknown cause. So the zero of these shifts is unsure by about that much, and those from the blank were mostly more negative than the measured ones.", "threshold_shift_of_all_cells_V": {"mean": -0.418, "standard_error": 0.079, "cells": 126, "mean_from_the_stack_with_no_layer": -0.154}, "r2SCAN": {"vacuum_step_hafnia_less_silica_eV": -2.268, "slab_gap_eV": 3.289, "highest_filled_state_shares": {"Si": 0.04, "O": 0.94, "Hf": 0.0, "Lu": 0.0, "Sr": 0.02}, "lowest_empty_state_shares": {"Si": 0.0, "O": 0.39, "Hf": 0.6, "Lu": 0.0, "Sr": 0.0}, "threshold_shift_V": 0.896, "largest_force_left_eV_per_angstrom": 0.066, "dopants": {"Lu": {"effective_coordination_number": 5.31, "oxygen_bond_angstrom": 2.193, "share_of_its_oxygens_on_Si": 0.31, "share_of_its_oxygens_on_Hf": 0.77}, "Sr": {"effective_coordination_number": 5.63, "oxygen_bond_angstrom": 2.514, "share_of_its_oxygens_on_Si": 0.67, "share_of_its_oxygens_on_Hf": 0.5}}, "Si_O_Si_bridges": 42, "oxygens_on_one_Si": 12, "O_O_bonds": 0}, "structure_from_the_learned_potentials": {"cell_angstrom": [10.5, 10.5, 29.0], "elements": "Si Si Si O Si O Si O O O O Si Si Si Si O O Si O Si Si O O Si O Si O O Si O O Si O Si O Si Si O Si Si Si O O O O O O O O Si O O O O Si O O O O O O O O O O O O O O O O O O Hf Hf O O O O O O O O O Hf O O O O O O O O Hf O O O Hf O Hf O O Hf O Hf Hf Hf O O O Hf O O Hf Hf O O Hf O O Hf Hf O O O Hf Hf O O Hf Hf O Hf O O O O Hf Hf O O Hf O O O O O Lu Sr O O Lu Lu O O Lu O O Lu O Sr Lu O", "tags": "1011110001110111010111011010011010000100011100000101010010010000010101112111121121112221222121112212112211222222221122221121211112112121121212211111111111111111111", "positions_angstrom": [[9.356, 5.391, 14.024], [4.583, 10.281, 6.173], [4.51, 6.317, 10.516], [0.758, 1.218, 11.277], [9.261, 8.594, 12.148], [8.163, 3.895, 10.206], [7.96, 3.932, 8.559], [3.571, 0.845, 5.415], [2.392, 4.998, 7.677], [7.224, 1.207, 19.481], [5.756, 6.918, 9.666], [6.424, 6.978, 12.565], [2.43, 1.911, 5.932], [2.379, 1.374, 11.241], [4.501, 3.109, 10.508], [2.998, 0.627, 9.917], [4.439, 0.126, 7.776], [4.874, 2.803, 15.892], [9.932, 1.533, 7.432], [8.267, 5.227, 11.126], [9.624, 1.045, 11.338], [4.878, 7.058, 11.941], [4.771, 2.489, 8.954], [2.632, 1.304, 14.257], [3.098, 6.625, 9.807], [3.667, 1.329, 8.578], [0.454, 5.318, 14.312], [2.744, 3.464, 5.504], [8.448, 7.494, 6.73], [7.717, 7.941, 12.222], [2.924, 0.834, 12.714], [3.612, 7.319, 6.46], [8.696, 4.07, 14.738], [7.721, 10.218, 5.992], [0.664, 5.128, 5.811], [2.115, 6.365, 8.509], [6.062, 6.389, 8.199], [6.891, 5.479, 11.98], [2.249, 4.91, 6.052], [8.604, 1.15, 8.285], [9.87, 1.815, 5.828], [2.904, 2.892, 10.964], [9.973, 8.27, 10.693], [8.603, 6.314, 10.004], [9.361, 3.34, 5.49], [0.924, 1.578, 5.363], [7.606, 2.42, 8.1], [9.434, 7.773, 8.008], [8.337, 8.736, 5.69], [9.83, 7.228, 9.469], [4.711, 6.505, 7.338], [5.449, 2.389, 11.528], [7.852, 10.403, 7.604], [9.186, 10.202, 12.132], [9.651, 4.77, 6.234], [9.295, 4.494, 7.806], [0.664, 6.366, 9.21], [6.132, 10.405, 5.646], [3.072, 6.178, 5.404], [9.297, 5.222, 12.389], [4.128, 8.732, 5.874], [7.008, 7.414, 7.424], [8.808, 6.131, 5.9], [6.715, 4.896, 8.188], [2.352, 7.602, 7.47], [1.924, 0.07, 15.128], [8.712, 0.802, 5.248], [10.226, 8.108, 13.358], [2.51, 1.845, 7.559], [9.014, 0.958, 9.833], [4.662, 4.722, 10.521], [9.085, 2.231, 12.302], [8.65, 1.624, 23.678], [0.631, 2.436, 18.671], [8.848, 10.325, 19.554], [3.873, 1.649, 15.267], [1.988, 3.753, 18.394], [8.619, 3.375, 21.724], [2.01, 1.713, 20.056], [6.335, 2.172, 15.527], [0.965, 8.61, 23.752], [7.272, 9.041, 19.86], [7.16, 4.979, 19.905], [3.899, 5.926, 17.518], [4.774, 5.112, 22.208], [8.653, 8.617, 23.688], [8.617, 10.364, 21.732], [1.16, 0.358, 18.209], [5.894, 3.366, 21.912], [3.404, 1.617, 23.69], [8.622, 6.875, 21.722], [4.838, 8.278, 16.094], [0.649, 6.869, 21.923], [5.737, 5.01, 18.155], [4.611, 1.289, 20.096], [9.708, 1.628, 20.089], [3.405, 8.608, 23.678], [7.363, 6.866, 23.304], [9.667, 3.916, 18.797], [10.029, 5.121, 22.209], [6.666, 5.91, 16.654], [4.571, 4.176, 15.077], [7.358, 3.37, 23.304], [3.37, 6.846, 21.73], [7.503, 7.011, 19.843], [5.724, 10.281, 19.148], [10.03, 8.616, 22.221], [3.364, 10.369, 21.733], [3.365, 3.357, 21.724], [3.403, 5.104, 23.684], [10.03, 1.618, 22.216], [0.963, 1.619, 23.746], [0.96, 5.118, 23.742], [7.361, 10.368, 23.312], [3.555, 6.886, 19.375], [4.39, 8.828, 20.091], [0.642, 3.368, 21.926], [2.114, 10.364, 23.322], [6.214, 8.614, 23.736], [0.643, 10.366, 21.938], [0.45, 7.424, 18.442], [7.525, 0.628, 16.082], [6.208, 5.117, 23.734], [0.395, 2.376, 16.638], [8.65, 5.125, 23.675], [0.497, 7.308, 15.072], [8.031, 3.133, 19.595], [9.329, 0.96, 15.077], [6.559, 9.917, 17.374], [2.113, 6.86, 23.315], [0.238, 0.322, 16.403], [1.627, 6.283, 19.473], [4.773, 1.618, 22.214], [10.078, 8.715, 19.981], [6.211, 1.623, 23.737], [7.336, 9.739, 14.839], [4.443, 5.046, 20.016], [4.781, 8.612, 22.212], [2.739, 10.403, 19.591], [5.889, 10.367, 21.928], [7.291, 3.609, 17.797], [2.114, 3.364, 23.313], [5.895, 6.862, 21.913], [0.441, 8.725, 16.563], [2.34, 8.469, 18.5], [9.038, 0.2, 17.569], [0.318, 6.117, 16.865], [10.121, 2.589, 14.094], [2.001, 4.346, 16.135], [6.147, 6.937, 14.138], [1.687, 2.595, 14.183], [4.433, 6.346, 15.367], [8.742, 5.11, 16.967], [8.85, 6.591, 15.02], [2.474, 7.244, 15.202], [3.047, 9.148, 16.514], [5.774, 6.976, 18.934], [3.951, 0.002, 18.021], [6.896, 8.044, 15.924], [4.66, 3.177, 17.485], [6.74, 3.067, 13.182], [3.567, 3.117, 19.524], [8.833, 6.862, 18.393]]}, "structure_after_r2SCAN": {"cell_angstrom": [10.5, 10.5, 29.0], "elements": "Si Si Si O Si O Si O O O O Si Si Si Si O O Si O Si Si O O Si O Si O O Si O O Si O Si O Si Si O Si Si Si O O O O O O O O Si O O O O Si O O O O O O O O O O O O O O O O O O Hf Hf O O O O O O O O O Hf O O O O O O O O Hf O O O Hf O Hf O O Hf O Hf Hf Hf O O O Hf O O Hf Hf O O Hf O O Hf Hf O O O Hf Hf O O Hf Hf O Hf O O O O Hf Hf O O Hf O O O O O Lu Sr O O Lu Lu O O Lu O O Lu O Sr Lu O", "tags": "1011110001110111010111011010011010000100011100000101010010010000010101112111121121112221222121112212112211222222221122221121211112112121121212211111111111111111111", "positions_angstrom": [[9.489, 5.231, 13.895], [4.583, 10.281, 6.173], [4.502, 6.304, 10.52], [0.791, 1.147, 11.332], [9.303, 8.556, 12.095], [8.184, 3.85, 10.184], [7.96, 3.932, 8.559], [3.571, 0.845, 5.415], [2.392, 4.998, 7.677], [7.401, 0.95, 19.266], [5.748, 6.903, 9.67], [6.498, 6.934, 12.48], [2.43, 1.911, 5.932], [2.411, 1.289, 11.19], [4.494, 3.092, 10.509], [2.976, 0.567, 9.852], [4.439, 0.126, 7.776], [5.072, 2.538, 15.662], [9.932, 1.533, 7.432], [8.298, 5.201, 11.05], [9.65, 0.988, 11.308], [4.914, 7.023, 11.955], [4.771, 2.489, 8.954], [2.808, 1.106, 14.085], [3.092, 6.63, 9.815], [3.667, 1.329, 8.578], [0.602, 5.119, 14.085], [2.744, 3.464, 5.504], [8.448, 7.494, 6.73], [7.769, 7.896, 12.114], [3.063, 0.633, 12.553], [3.612, 7.319, 6.46], [8.871, 3.906, 14.632], [7.721, 10.218, 5.992], [0.664, 5.128, 5.811], [2.115, 6.365, 8.509], [6.062, 6.389, 8.199], [6.916, 5.444, 11.868], [2.249, 4.91, 6.052], [8.604, 1.15, 8.285], [9.87, 1.815, 5.828], [2.902, 2.822, 10.95], [10.013, 8.264, 10.64], [8.618, 6.292, 9.943], [9.361, 3.34, 5.49], [0.924, 1.578, 5.363], [7.606, 2.42, 8.1], [9.434, 7.773, 8.008], [8.337, 8.736, 5.69], [9.849, 7.212, 9.441], [4.711, 6.505, 7.338], [5.447, 2.372, 11.517], [7.852, 10.403, 7.604], [9.192, 10.158, 12.103], [9.651, 4.77, 6.234], [9.295, 4.494, 7.806], [0.666, 6.333, 9.195], [6.132, 10.405, 5.646], [3.072, 6.178, 5.404], [9.337, 5.153, 12.284], [4.128, 8.732, 5.874], [7.008, 7.414, 7.424], [8.808, 6.131, 5.9], [6.715, 4.896, 8.188], [2.352, 7.602, 7.47], [2.074, -0.134, 14.908], [8.712, 0.802, 5.248], [10.325, 8.038, 13.247], [2.51, 1.845, 7.559], [9.05, 0.919, 9.812], [4.618, 4.708, 10.535], [9.128, 2.196, 12.242], [8.817, 1.368, 23.406], [0.808, 2.196, 18.42], [9.011, 10.068, 19.284], [4.064, 1.37, 15.092], [2.159, 3.514, 18.15], [8.787, 3.118, 21.452], [2.179, 1.468, 19.806], [6.52, 1.905, 15.267], [1.133, 8.354, 23.48], [7.436, 8.788, 19.613], [7.348, 4.731, 19.623], [4.073, 5.625, 17.26], [4.942, 4.856, 21.936], [8.821, 8.36, 23.416], [8.784, 10.107, 21.46], [1.313, 0.117, 17.96], [6.062, 3.109, 21.64], [3.572, 1.36, 23.418], [8.79, 6.618, 21.45], [5.008, 7.992, 16.009], [0.817, 6.612, 21.65], [5.927, 4.726, 17.892], [4.784, 1.056, 19.85], [9.882, 1.365, 19.821], [3.573, 8.351, 23.406], [7.531, 6.609, 23.032], [9.857, 3.684, 18.59], [10.197, 4.864, 21.937], [6.869, 5.598, 16.416], [4.772, 3.922, 14.865], [7.526, 3.113, 23.032], [3.538, 6.589, 21.458], [7.669, 6.769, 19.576], [5.886, 10.052, 18.918], [10.197, 8.359, 21.949], [3.532, 10.113, 21.461], [3.533, 3.1, 21.452], [3.571, 4.847, 23.412], [10.198, 1.361, 21.944], [1.131, 1.362, 23.474], [1.128, 4.862, 23.47], [7.529, 10.111, 23.04], [3.737, 6.635, 19.076], [4.563, 8.572, 19.822], [0.81, 3.111, 21.654], [2.282, 10.107, 23.049], [6.382, 8.357, 23.464], [0.811, 10.109, 21.666], [0.634, 7.207, 18.178], [7.72, 0.355, 15.797], [6.376, 4.86, 23.461], [0.544, 2.156, 16.395], [8.818, 4.868, 23.403], [0.678, 7.124, 14.844], [8.215, 2.868, 19.346], [9.509, 0.768, 14.837], [6.726, 9.727, 17.158], [2.281, 6.603, 23.043], [0.391, 0.084, 16.152], [1.807, 6.067, 19.213], [4.941, 1.361, 21.942], [10.251, 8.466, 19.725], [6.379, 1.366, 23.465], [7.602, 9.367, 14.682], [4.632, 4.798, 19.757], [4.949, 8.355, 21.939], [2.886, 10.157, 19.327], [6.057, 10.11, 21.655], [7.485, 3.308, 17.556], [2.281, 3.107, 23.041], [6.063, 6.606, 21.641], [0.625, 8.504, 16.341], [2.526, 8.226, 18.218], [9.193, -0.074, 17.304], [0.52, 5.887, 16.638], [10.336, 2.458, 13.959], [2.201, 4.149, 15.923], [6.339, 6.786, 14.055], [1.922, 2.434, 14.027], [4.593, 6.13, 15.128], [8.945, 4.846, 16.772], [9.04, 6.43, 14.896], [2.656, 7.055, 14.948], [3.239, 8.959, 16.262], [5.964, 6.729, 18.637], [4.109, -0.201, 17.787], [7.094, 7.775, 15.915], [4.862, 2.898, 17.256], [6.881, 3.043, 13.048], [3.741, 2.87, 19.26], [8.967, 6.681, 18.089]]}, "run_times": ["melt and quench of 2 cells with the learned potential PET-MAD, 64 runs (163 atoms): 2,035 to 5,457 s each on 4 vCPUs (AMD EPYC, Intel Xeon).", "r²SCAN relaxation, 127 runs (163 atoms): 138 to 1,285 s each on 16 vCPUs (AMD EPYC, Intel Xeon).", "HSE06 single point, 4 runs (163 atoms): 678 to 1,212 s each on 16 vCPUs (Intel Xeon)."]}